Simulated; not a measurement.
{"reaction": "[Hg(H₂O)₆]²⁺ + C₃H₃N₂⁻ ⇌ [Hg(C₃H₄N₂)(OH)(H₂O)₂]⁺ + 3 H₂O", "what": "Binding of C₃H₃N₂⁻, to give Hg(II) with 1 × imidazole, at a net charge of +1", "ligand": {"name": "imidazole", "as_a_neutral_molecule": "C₃H₄N₂", "SMILES_without_its_movable_protons,_and_with_its_donors_numbered": "c1c[n-:1]c[n:2]1"}, "about": "An equilibrium in water at 25 °C and infinite dilution, of the sort that decides what wet etches, cleans and polishes dissolve and keep in solution. A complex here has one central atom, and is given in its lowest form found, with whatever number of bound waters that has. Ions and ligands are crossed to fill series, so many of these species would really precipitate, polymerise or react further, or form too slowly to be seen, and none of that is considered.", "series": ["Binding of C₃H₃N₂⁻, to give M(II) with 1 × imidazole, at a net charge of +1", "Binding of L, with a charge of −1, to give Hg(II) with 1 × L, at a net charge of +1", "Binding of C₃H₃N₂⁻, to give Hg(II) with n × imidazole, at a net charge of +2 − n"], "method": {"solvent": "There are two models of the water, both inside a continuum. The fuller one gives each solute 12 explicit outer waters, beyond any that are bound to its centre. The other has no outer waters. The continuum has no hydrogen bonds, and hydrates small or highly charged ions too weakly, so without outer waters a reaction that neutralises charge is often too favourable by many powers of ten.", "structures": "The learned potential OrbMol-v2, with a cheap continuum and corrections from DFT, searched the number of bound waters, the donors, the protons' places, the shape and the conformation. The lowest forms were then relaxed in B3LYP-D4 by PySCF, in C-PCM water with SMD's radii, with def2-SVP on H to F, def2-TZVP on heavier atoms (less the main groups' f functions), and diffuse functions on N, chalcogens and halogens. They were ranked by their free energy in ωB97M-V, the main method, less 8 kJ/mol for each bound water, which is our estimate of its gain from outer waters. The lowest was given outer waters, as were any close second and any likely form with one or two more bound waters, which may last only among outer ones. The lowest of those was then taken, by that method and the potential's vibrations, or by DFT's own where those were in doubt. It's used in every method. The model with no outer waters uses the form from which that cluster was begun, which needn't be its own lowest. Except under its clusters, a species is described below as it is with no outer waters.", "outer_waters": "The learned potential searched about 250 arrangements of the outer waters on that form, and B3LYP-D4 relaxed the whole of the likeliest cluster in which the solute keeps its protons and ligands. Its vibrations are from one-sided differences of DFT's forces, less the potential's estimate of their anharmonic error. A solute X has the chemical potential of X(H₂O)₁₂, less that of (H₂O)₁₂ at a twelfth of the liquid's concentration. One minimum so stands for the liquid's many arrangements. Bound waters may come off as it relaxes, which leaves more than 12 outer ones, and those further ones are subtracted at water's own chemical potential. The solute's conformation isn't searched again among the waters, so it may keep an inner hydrogen bond that they would really open. A free ligand, or an ion with only water's ligands, usually has the mean of two or three independent searches. Any CCSD(T) value with outer waters is ωB97M-V's, plus what CCSD(T) changes in the reaction without them, in which each proton is for this counted as H₃O⁺ less H₂O. There is none if a species has another form among the waters.", "free_energies": "All methods share the terms for nuclear motion: a rigid rotor with B3LYP-D4's unscaled harmonic vibrations, from differences of its forces, with Grimme's free-rotor entropy for modes under about 100 cm⁻¹. Small imaginary wavenumbers, which waters' nearly free turns often give, count as real. The terms include the spin's multiplicity and the symmetry number, which for a complex and its clusters is that of its donors on the nearest ideal polyhedron, halved if it's chiral and its ligand isn't. A linear complex has the whole molecule's, if that is larger. Other forms, conformers and orbital degeneracy aren't counted. Solutes are at 1 mol/L, and water is the pure liquid.", "energies": "Final energies are single points by PySCF, in the def2-TZVPD basis with density fitting, in SMD's continuum of water at 25 °C, with SMD18's radii for Br and I and at least 2 Å for each metal. Elements past Kr have def2's scalar-relativistic core potentials, and there is no other relativity, no spin–orbit coupling and no counterpoise correction. The second continuum is C-PCM, with 1.2 times the van der Waals radii (1.32 Å for H, and at least 2.4 Å for metals) and no surface tensions. The values in a vacuum are on the same structures. There most ions with two or more negative charges don't bind their last electrons, which only the basis holds in. CCSD(T) is a composite estimate of its basis limit in a vacuum, with ωB97M-V's solvation energy added: Hartree–Fock in quadruple zeta, MP2's correlation extrapolated from triple and quadruple zeta (both by PySCF), and Psi4's DLPNO-CCSD(T) less its local MP2 in triple zeta, with its normal cut-offs, but for a tight one on pairs and looser ones on triples. The bases are jun-cc-pV(n+d)Z for H, B to F and Al to Cl, cc-pwCVnZ for the d block, and aug-cc-pwCVnZ less its highest diffuse shell for the heavier p block, with core potentials from Cu on. The d block's outer cores and the heavier p block's d shells are correlated, and other cores are frozen. On 14 small reactions of ours, the local approximation was 0.014 eV (0.6% of their mean size) from canonical CCSD(T) on average, and at most 0.04 eV (3%), and bound every complex a little too weakly.", "water": "With outer waters, a water molecule's chemical potential is the step from (H₂O)₁₂ to (H₂O)₁₃, by the means of about 16 searches of each. Without them, it's that of one molecule in the continuum, at 55.34 mol/L.", "properties": "Charges, spins and Wiberg's bond orders are of ωB97M-V's orbitals in SMD, in intrinsic atomic orbitals that are built on the free atoms' Hartree–Fock orbitals. The frontier levels are that calculation's too, where the lowest empty one is often a diffuse state, and the dipole is about the centre of mass.", "tests": "Of 464 species that were searched again with twice the starts, 13 came out over 14 kJ/mol lower with outer waters, which is 2.5 powers of ten in a constant, and 13 as much higher. The largest fall was 25 kJ/mol. Of 925 searches of outer waters on ions that had several, 1 ended over 25 kJ/mol above their middle one, or the lower of two. Such a stray is left out, but wouldn't be noticed in a complex with a ligand, which nearly always has only one. In 189 reactions with no outer waters, ωB97M-V/def2-QZVPPD was 2.9 kJ/mol from the main method on average (4.2% of their free energies' mean size). In 189 reactions with no outer waters, ωB97M-V by Psi4 was 0.9 kJ/mol from the main method on average (1.3% of their free energies' mean size).", "runs": "The runs below include those on rival forms, whose warnings needn't apply to the forms that are used."}, "results": [{"model": "with 12 outer waters", "equation": "[Hg(H₂O)₆]²⁺ + C₃H₃N₂⁻ ⇌ [Hg(C₃H₄N₂)(OH)(H₂O)₂]⁺ + 3 H₂O", "known_error": "Against 553 binding constants that were measured, or follow from measured constants, ωB97M-V's values with 12 outer waters were 2.5 powers of ten off on average (50% of their mean size), with a mean error of +1.8. The other methods' average misses were: PBE0-D3(BJ) 3.3, r²SCAN-D4 2.9, CCSD(T) 2.5 (on 131). Between like-charged cases that differ only in the ion or the ligand, the 2741 changes were off by 67% of their measured mean size, and 92% of the 1754 of a power of ten or more had the right sign. Within one oxidation state, the 2708 changes were off by 67% of their measured mean size, and 92% of the 1736 of a power of ten or more had the right sign. The check of ωB97M-V, whose marks were 2 powers of ten, 50% and 85%, was missed. For the 270 with a ligand that we class, like this one, as binding by one donor, the mean error was +0.3, with a standard deviation of 1.9. For the 137 with this case's charges, the mean error was +1.3, with a standard deviation of 2.0. For the 16 with this ion, the mean error was +0.4, with a standard deviation of 3.3. For the 24 with this ligand, the mean error was +1.0, with a standard deviation of 1.2.", "scatter": "Independent searches of one solute's outer waters scatter by about 6 kJ/mol, which here is a standard deviation of about 1.4 in the value.", "log₁₀ K of binding": {"ωB97M-V": 19.1, "PBE0-D3(BJ)": 21.9, "r²SCAN-D4": 20.3}, "agreement": "The 3 methods agree in sign, and span 2.8, or 15% of ωB97M-V's value. They share the structures and the model of the water, whose errors aren't in that spread."}, {"model": "with no outer waters", "equation": "[Hg(H₂O)₆]²⁺ + C₃H₃N₂⁻ ⇌ [Hg(C₃H₄N₂)(OH)(H₂O)]⁺ + 4 H₂O", "known_error": "Against 553 binding constants that were measured, or follow from measured constants, ωB97M-V's values with no outer waters were 9.3 powers of ten off on average (185% of their mean size), with a mean error of +9.3. The other methods' average misses were: PBE0-D3(BJ) 10.0, r²SCAN-D4 10.1, LC-ωPBE-D3(BJ) 10.4, CCSD(T) 9.1 (on 188). Between like-charged cases that differ only in the ion or the ligand, the 2741 changes were off by 121% of their measured mean size, and 93% of the 1754 of a power of ten or more had the right sign. Within one oxidation state, the 2708 changes were off by 120% of their measured mean size, and 93% of the 1736 of a power of ten or more had the right sign. The check of ωB97M-V, whose marks were 2 powers of ten, 50% and 85%, was missed. For the 270 with a ligand that we class, like this one, as binding by one donor, the mean error was +6.9, with a standard deviation of 5.1. For the 137 with this case's charges, the mean error was +7.7, with a standard deviation of 4.2. For the 16 with this ion, the mean error was +5.6, with a standard deviation of 5.1. For the 24 with this ligand, the mean error was +1.2, with a standard deviation of 1.1.", "log₁₀ K of binding": {"ωB97M-V": 29.7, "PBE0-D3(BJ)": 33.9, "r²SCAN-D4": 31.3, "LC-ωPBE-D3(BJ)": 35.2, "CCSD(T)": 36.0}, "agreement": "The 5 methods agree in sign, and span 6.3, or 21% of ωB97M-V's value. They share the structures and the model of the water, whose errors aren't in that spread.", "in_another_continuum": {"ωB97M-V in C-PCM": 32.2}}], "free_energy's_parts_kJ_per_mol": {"ωB97M-V energy in a vacuum": -872.0, "ωB97M-V SMD solvation": 765.2, "B3LYP-D4 nuclear motion, with spin and symmetry": -62.7, "total with no outer waters": -169.6, "ωB97M-V change to the model with outer waters": 60.4, "total with 12 outer waters": -109.2}, "species": [{"species": "[Hg(H₂O)₆]²⁺", "spin": "singlet", "coordination_number": 6, "shape": "octahedral", "bonds_to_the_centre": [{"donor": "H₂O", "B3LYP-D4_lengths_Å": [2.402, 2.407, 2.409, 2.412, 2.415, 2.415], "ωB97M-V_bond_orders": [0.13, 0.12, 0.12, 0.12, 0.12, 0.12]}], "ωB97M-V_charges_e": {"Hg": 1.53, "H₂O, on average": 0.08}, "most_positive_proton": {"on": "O", "ωB97M-V_charge_e": 0.434, "B3LYP-D4_bond_length_Å": 0.972}, "ωB97M-V_levels_eV": {"highest filled": -11.367, "lowest empty": -0.404}, "ωB97M-V_dipole_D": 6.81, "ωB97M-V_SMD_solvation_energy_kJ_per_mol": -915.9, "CCSD_T1_diagnostic": 0.012, "B3LYP-D4_zero_point_energy_kJ_per_mol": 376.8, "B3LYP-D4_symmetric_stretch_of_the_bonds_to_the_centre_cm⁻¹": 297, "symmetry_number": 24, "searched": {"relaxations by the learned potential": 264, "constitutions ranked by DFT": 12, "forms that DFT began to relax": 9}, "other_forms": [{"form": "[Hg(H₂O)₇]²⁺", "spin": "singlet", "shape": "capped octahedral", "donors": {"H₂O": 7}, "free_energy_above_it_with_no_outer_waters_kJ_per_mol": {"ωB97M-V": 3.3, "PBE0-D3(BJ)": 9.0, "r²SCAN-D4": 0.2, "LC-ωPBE-D3(BJ)": 9.9}}, {"form": "[Hg(H₂O)₅]²⁺", "spin": "singlet", "shape": "trigonal bipyramidal", "donors": {"H₂O": 5}, "free_energy_above_it_with_no_outer_waters_kJ_per_mol": {"ωB97M-V": 6.7, "PBE0-D3(BJ)": 5.3, "r²SCAN-D4": 10.8, "LC-ωPBE-D3(BJ)": 2.3}}], "forms_compared_with_outer_waters": {"about": "Each is from its own search, and as DFT left it. Their free energies are by ωB97M-V and the learned potential's vibrations, and are unsure by about 10 kJ/mol. ", "forms": [{"form": "[Hg(H₂O)₆]²⁺", "spin": "singlet", "shape": "octahedral", "donors": {"H₂O": 6}, "free_energy_kJ_per_mol": 0}, {"form": "[Hg(H₂O)₇]²⁺", "spin": "singlet", "shape": "capped octahedral", "donors": {"H₂O": 7}, "free_energy_kJ_per_mol": 2}]}, "its_clusters_with_outer_waters": [{"hydrogen_bonds_given_to_the_outer_waters": 11, "hydrogen_bonds_taken_from_them": 4, "ωB97M-V_charge_on_them_e": 0.54, "B3LYP-D4_bonds_to_the_centre_Å": {"H₂O": [2.386, 2.406, 2.412, 2.422, 2.432, 2.455]}, "ωB97M-V_chemical_potential_less_that_with_no_outer_waters_kJ_per_mol": -19.4}, {"hydrogen_bonds_given_to_the_outer_waters": 11, "hydrogen_bonds_taken_from_them": 3, "ωB97M-V_charge_on_them_e": 0.63, "B3LYP-D4_bonds_to_the_centre_Å": {"H₂O": [2.362, 2.407, 2.408, 2.448, 2.449, 2.476]}, "ωB97M-V_chemical_potential_less_that_with_no_outer_waters_kJ_per_mol": -22.4}]}, {"species": "C₃H₃N₂⁻", "spin": "singlet", "ωB97M-V_most_negative_donor's_charge_e": -0.58, "ωB97M-V_levels_eV": {"highest filled": -7.769, "lowest empty": 1.489}, "ωB97M-V_dipole_D": 1.73, "ωB97M-V_SMD_solvation_energy_kJ_per_mol": -265.9, "CCSD_T1_diagnostic": 0.0125, "B3LYP-D4_zero_point_energy_kJ_per_mol": 152.1, "symmetry_number": 2, "searched": {"relaxations by the learned potential": 132, "constitutions ranked by DFT": 1, "forms that DFT began to relax": 1}, "its_clusters_with_outer_waters": [{"hydrogen_bonds_given_to_the_outer_waters": 0, "hydrogen_bonds_taken_from_them": 4, "ωB97M-V_charge_on_them_e": -0.36, "ωB97M-V_chemical_potential_less_that_with_no_outer_waters_kJ_per_mol": 6.2}, {"hydrogen_bonds_given_to_the_outer_waters": 0, "hydrogen_bonds_taken_from_them": 4, "ωB97M-V_charge_on_them_e": -0.37, "ωB97M-V_chemical_potential_less_that_with_no_outer_waters_kJ_per_mol": -1.5}, {"hydrogen_bonds_given_to_the_outer_waters": 0, "hydrogen_bonds_taken_from_them": 4, "ωB97M-V_charge_on_them_e": -0.36, "ωB97M-V_chemical_potential_less_that_with_no_outer_waters_kJ_per_mol": -8.1}]}, {"species": "[Hg(C₃H₄N₂)(OH)(H₂O)]⁺", "spin": "singlet", "coordination_number": 3, "shape": "T-shaped", "opposite_each_other": ["OH and ring N of C₃H₄N₂"], "bonds_to_the_centre": [{"donor": "ring N of C₃H₄N₂", "B3LYP-D4_lengths_Å": [2.053], "ωB97M-V_bond_orders": [0.39]}, {"donor": "OH", "B3LYP-D4_lengths_Å": [1.997], "ωB97M-V_bond_orders": [0.47]}, {"donor": "H₂O", "B3LYP-D4_lengths_Å": [2.751], "ωB97M-V_bond_orders": ["under 0.03"]}], "ωB97M-V_charges_e": {"Hg": 1.34, "C₃H₄N₂": 0.28, "OH": -0.65, "H₂O": 0.02}, "the_ligands'_movable_protons_are_on": {"ring N": 1}, "most_positive_proton": {"on": "O", "ωB97M-V_charge_e": 0.42, "B3LYP-D4_bond_length_Å": 0.97}, "ωB97M-V_levels_eV": {"highest filled": -9.696, "lowest empty": 0.397}, "ωB97M-V_dipole_D": 11.69, "ωB97M-V_SMD_solvation_energy_kJ_per_mol": -293.5, "CCSD_T1_diagnostic": 0.0144, "B3LYP-D4_zero_point_energy_kJ_per_mol": 286.2, "symmetry_number": 1, "searched": {"relaxations by the learned potential": 176, "constitutions ranked by DFT": 14, "forms that DFT began to relax": 9}, "other_forms": [{"form": "[Hg(C₃H₄N₂)(OH)]⁺", "spin": "singlet", "shape": "linear", "donors": {"ring N of C₃H₄N₂": 1, "OH": 1}, "the_ligands'_movable_protons_are_on": {"ring N": 1}, "free_energy_above_it_with_no_outer_waters_kJ_per_mol": {"ωB97M-V": -3.3, "PBE0-D3(BJ)": -5.2, "r²SCAN-D4": -1.7, "LC-ωPBE-D3(BJ)": -6.3}}], "B3LYP-D4_harmonic_wavenumbers_cm⁻¹": "11 36 67 85 87 112 135 194 231 255 262 280 562 627 647 692 762 871 898 922 929 976 1077 1101 1140 1218 1286 1371 1465 1546 1571 1590 3283 3296 3301 3585 3763 3768 3843", "B3LYP-D4_atoms_Å": "Hg 0.000 0.000 0.000; C 0.645 -3.459 2.341; C 0.529 -2.815 1.139; N 0.270 -1.478 1.400; C 0.230 -1.315 2.725; N 0.453 -2.498 3.310; H 0.843 -4.498 2.586; H 0.610 -3.200 0.126; H 0.046 -0.382 3.252; O -0.276 1.288 -1.502; O -0.028 1.913 1.976; H -0.137 2.177 -1.137; H 0.872 1.976 2.332; H 0.476 -2.652 4.318; H -0.172 2.765 1.535", "forms_compared_with_outer_waters": {"about": "Each is from its own search, and as DFT left it. Their free energies are by ωB97M-V and the learned potential's vibrations, and are unsure by about 10 kJ/mol. ", "forms": [{"form": "[Hg(C₃H₄N₂)(OH)(H₂O)₂]⁺", "spin": "singlet", "shape": "seesaw", "donors": {"ring N of C₃H₄N₂": 1, "OH": 1, "H₂O": 2}, "the_ligands'_movable_protons_are_on": {"ring N": 1}, "free_energy_kJ_per_mol": 0}, {"form": "[Hg(C₃H₄N₂)(OH)(H₂O)]⁺", "spin": "singlet", "shape": "T-shaped", "donors": {"ring N of C₃H₄N₂": 1, "OH": 1, "H₂O": 1}, "the_ligands'_movable_protons_are_on": {"ring N": 1}, "free_energy_kJ_per_mol": 8}]}, "its_clusters_with_outer_waters": [{"its_form_in_this_cluster": {"form": "[Hg(C₃H₄N₂)(OH)(H₂O)₂]⁺", "spin": "singlet", "shape": "seesaw", "donors": {"ring N of C₃H₄N₂": 1, "OH": 1, "H₂O": 2}, "the_ligands'_movable_protons_are_on": {"ring N": 1}}, "hydrogen_bonds_given_to_the_outer_waters": 6, "hydrogen_bonds_taken_from_them": 4, "ωB97M-V_charge_on_them_e": 0.09, "B3LYP-D4_bonds_to_the_centre_Å": {"ring N of C₃H₄N₂": [2.064], "OH": [2.024], "H₂O": [2.735, 2.768]}, "ωB97M-V_chemical_potential_less_that_with_no_outer_waters_kJ_per_mol": 2.2}], "the_first_cluster's_B3LYP-D4_atoms_Å": "Hg 0.000 0.000 0.000; C -0.073 -3.660 2.142; C -0.303 -2.918 1.012; N 0.022 -1.603 1.300; C 0.436 -1.553 2.568; N 0.382 -2.779 3.098; H -0.196 -4.721 2.342; H -0.669 -3.221 0.036; H 0.782 -0.667 3.092; O -0.249 1.419 -1.421; O 0.213 1.866 2.033; H 0.112 2.257 -1.042; H 1.020 1.579 2.517; H 0.726 -2.997 4.054; H -0.576 1.521 2.518; O 2.709 0.005 0.379; H 2.851 -0.888 0.768; H 3.306 0.020 -0.403; O -2.086 0.839 3.111; H -1.879 0.038 3.617; H -2.543 0.512 2.295; O -3.298 -0.033 0.814; H -3.214 0.605 0.060; H -4.250 -0.175 0.919; O -2.944 1.676 -1.305; H -1.954 1.648 -1.398; H -3.150 2.594 -1.072; O 3.381 -2.450 1.516; H 4.150 -2.570 0.900; H 2.795 -3.207 1.367; O 0.763 0.747 -3.800; H -0.001 0.550 -4.362; H 0.379 1.011 -2.917; O 3.477 -1.355 4.036; H 4.397 -1.319 4.339; H 3.511 -1.800 3.153; O 1.726 -2.858 5.551; H 2.443 -2.347 5.102; H 2.141 -3.689 5.828; O 2.501 -1.309 -3.520; H 2.031 -2.055 -3.118; H 1.818 -0.594 -3.623; O 2.745 1.164 2.889; H 2.864 0.871 1.957; H 2.956 0.358 3.407; O 4.366 -0.409 -1.790; H 3.715 -0.730 -2.472; H 4.937 0.230 -2.242; O 5.375 -2.519 -0.323; H 6.256 -2.294 0.012; H 5.106 -1.751 -0.883; O 0.690 3.605 0.000; H 0.094 4.369 0.012; H 0.472 3.090 0.814"}], "run_times": ["a search by a learned potential (OrbMol-v2, with a cheap continuum), with single points by B3LYP-D4 in C-PCM water in PySCF, 3 runs (3 to 19 atoms): 18 to 191 s each on 8 vCPUs (AMD EPYC).", "relaxation of the likeliest forms by B3LYP-D4 in C-PCM water, in PySCF, 4 runs (19 to 24 atoms): 217 to 689 s each on 8 vCPUs (AMD EPYC, Intel Xeon).", "a search by a learned potential (OrbMol-v2, with a cheap continuum), with single points and forces by B3LYP-D4 in C-PCM water in PySCF, 2 runs (22 to 24 atoms): 355 to 392 s each on 8 vCPUs (AMD EPYC).", "relaxation of the likeliest forms by B3LYP-D4 in C-PCM water, in PySCF, 2 runs (3 to 8 atoms): 17 to 31 s each on 4 vCPUs (AMD EPYC).", "vibrations by B3LYP-D4 in C-PCM water, in PySCF, 3 runs (3 to 12 atoms): 5 to 312 s each on 4 vCPUs (AMD EPYC).", "def2-TZVPD single points in PySCF, in four functionals in SMD water, and in ωB97M-V also in C-PCM and a vacuum, 12 runs (3 to 22 atoms): 11 to 422 s each on 4 vCPUs (AMD EPYC, Intel Xeon).", "vibrations by B3LYP-D4 in C-PCM water, in PySCF, 5 runs (15 to 22 atoms): 164 to 445 s each on 16 vCPUs (AMD EPYC, Intel Xeon).", "a search of outer waters by a learned potential (OrbMol-v2, with a cheap continuum), 10 runs (44 to 58 atoms): 441 to 1,348 s each on 32 vCPUs (AMD EPYC, Intel Xeon).", "relaxation with outer waters by B3LYP-D4 in C-PCM water, in PySCF, 10 runs (44 to 58 atoms): 346 to 987 s each on 16 vCPUs (AMD EPYC, Intel Xeon).", "def2-TZVPD single points in PySCF, in three functionals in SMD water, 2 runs (58 atoms): 706 to 980 s each on 32 vCPUs (AMD EPYC).", "def2-TZVPD single points in PySCF, in three functionals in SMD water, 8 runs (44 to 55 atoms): 520 to 1,206 s each on 16 vCPUs (AMD EPYC, Intel Xeon).", "vibrations with outer waters by B3LYP-D4 in C-PCM water, in PySCF, 9 runs (44 to 55 atoms): 1,259 to 2,951 s each on 32 vCPUs (AMD EPYC, Intel Xeon).", "a search for forms with more bound waters by a learned potential (OrbMol-v2, with a cheap continuum), with single points by B3LYP-D4 in C-PCM water in PySCF (21 atoms): 101 s on 8 vCPUs (AMD EPYC)."]}